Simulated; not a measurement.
{"title": "A matched pair for the selective deposition of Al₂O₃: AlCl₃, with BuSH as the inhibitor, on W(110) and on SiO₂", "precursor": "AlCl₃ [aluminium trichloride]", "inhibitor": "BuSH [butanethiol]", "co-reactant": "H₂O [water]", "series": ["Selective deposition: AlCl₃ [aluminium trichloride], after BuSH [butanethiol], on two surfaces. The first is each member in turn, and the second is amorphous SiO₂ with 4.1 OH per nm²", "Selective deposition: each precursor, after BuSH [butanethiol], on two surfaces. The first is bare W(110), and the second is amorphous SiO₂ with 4.1 OH per nm²"], "method": "Plane-wave PAW DFT, on periodic slabs. Learned potentials quenched any glass and proposed the poses and paths, and r²SCAN+rVV10 refined the lowest, so it gives the structures, bond lengths and charges. The other functionals' energies are single points on those structures, with hybrids only where the slab has a gap. A lower pose or path may exist, and only a few sorts of first reaction were searched. On a layer those were up to three sorts at what is left of the surface, and one attack on the inhibitor.", "known_errors": "Such calculations failed our test of whether they predict a measured selectivity. A kinetic rule, which we fixed beforehand, turned their energies into a call of growth on one surface, on the other, or with no selectivity. It was right for 22 of 50 published cases (44%), where always saying “no selectivity” is right for 25. Of the 25 selective cases it got 6 and had 3 backwards, and it called 9 of the other 25 selective. Where all the functionals agreed it was right for 19 of 38. On 24 further cases it got 11, as does that same guess. This tests the slabs, the energies and that rule together, and says nothing of any one energy's accuracy. The simpler comparisons of rates that are given here weren't tested themselves, and neither they nor the methods' agreement should be read as a forecast of whether or where a film grows. Each surface is one small, ideal patch, which is taken to stay as it is. A rate is that of the most reactive site that was found, however scarce, so a face with few such sites can seem as reactive as one with many. Steps, grain boundaries, dirt, later reactions, the precursor's decomposition in the gas and the growth of nuclei are left out, so a ratio of first steps' rates isn't a film's selectivity. This method's transition states missed our check against measurements: r²SCAN+rVV10 put 18 of 19, mostly of small molecules on silicon and metals, lower against the gas than experiments do, and was off by 0.38 eV on average (76% of their mean size, or 3.7 decades in a rate at 250 °C), and rev-vdW-DF2 by 0.30 eV (59%). A second check judged r²SCAN+rVV10's mean errors by pass marks that we fixed beforehand. Its measurements are mostly of small molecules, and its desorptions mostly of weakly bound ones, near 200 K. The 55 free-energy barriers to desorption from metals were 22% off, mostly too high, which passes, but is no better than guessing one value for all (rev-vdW-DF2 was 30% off, mostly too low, and misses). Without Au and Ag r²SCAN+rVV10's error is 32%, which would miss. The 31 on bare oxides and graphite were 18% off, which passes (rev-vdW-DF2 was 29% off, and misses). The 20 prefactors of desorption were 1.5 decades off, mostly too high, which only just passes, but is no better than guessing one value for all. The 16 free-energy barriers to a first reaction on metals were 26% off, mostly too low, which misses (rev-vdW-DF2 was 26% off, mostly too low, and misses). The 14 free-energy barriers to a layer's decomposition on metals were 51% off, mostly too high, which misses, and is no better than guessing one value for all (rev-vdW-DF2 was 50% off, and misses). The worst was four times too high, in a perfect layer that left its fragments no free site, and 3 more layers gave no value. The 10 chances that a precursor reacts at a collision were 4.2 decades off, too high in 8, which misses, and is no better than guessing one value for all (rev-vdW-DF2 was 4.0 decades off, too high in 8, and misses). About half of those references are our estimates from the dose that saturates a face, whereas the calculation is for its best site. The 12 chances that H₂ or CH₄ reacts at a collision with a metal were 1.6 decades off, too high in 12, which passes (rev-vdW-DF2 was 1.0 decades off, too high in 10, and passes). The 43 full layers' densities were 27% off, which misses. On metals the outcome was right for 42 of 43 molecules that react on heating, and 18 of 27 that leave whole, which misses. Another 5 of its slowest cases hadn't ended. No rate was checked for a precursor of Mo, Ru or Hf, on a native oxide, or for any precursor on a layer. The SiO₂ slab isn't in its lowest form. The values here count from the slab as it was prepared, unless they say otherwise.", "definitions": "Energies are electronic ones, in eV, with no zero-point term. A binding energy, a top and a reaction energy count from the surface and the molecule apart, and are negative where they lie lower. A reaction's top is its highest saddle, or what stands in for one, and its products may lie higher still. Its barrier is that top above the whole molecule's bound state, as it's given. No barrier was searched between that state and the gas or a path's start, so the desorption barrier is taken as the binding's size. A reaction's values are those of the site where its path was followed, and its product may lie lower at another. A table of the fastest reaction's rates takes each method's own fastest at each temperature. But on a layer each reaction's way in from the gas was followed too, and gives the top where it's the harder step. A layer's loss counts from the intact layer, with any co-reactant apart. It's that of one of the better-held molecules, so a weaker one may go sooner, and the last ones later. A method that has no value for it is given r²SCAN+rVV10's in the fates. Those and the uptakes are a freshly dosed layer's, before any co-reactant. A star marks what is bound to the surface, and ·H a molecule or ligand that has taken up a hydrogen.", "rates": {"about": "Rates are by transition-state theory, from each named method's energies on r²SCAN+rVV10's structures, with a value for each temperature. The spread is the range of the methods' logarithms. rev-vdW-DF2 and optB88-vdW are close kin, so their agreement shows little. Gases are ideal, with their translation, rigid rotation, symmetry number and spin. Calculated vibrations are r²SCAN+rVV10's harmonic ones, of the whole molecule and of the surface's light atoms that it engages. A small imaginary one counts as real, and any under 50 cm⁻¹ is raised to that. Vibrations from the clean face are r²SCAN+rVV10's harmonic ones for the same sort of state without the inhibitor, so they leave out any entropy that crowding takes. Estimated vibrations come from a rule of ours, which turns a gas's rigid motions into soft vibrations and is fitted to calculated ones, so their prefactors are only typical ones. On 919 calculated states, most of them outside that fit, it misses the free energy's thermal part by 12% on average (about 13-fold in a rate at 280 °C), and by far more with bulky ligands, so it's shifted to match a like calculated state where there is one. Every site is taken to cover 0.2 nm², to match the calculated one, to ignore its neighbours and to trap each molecule that strikes it while it's empty. Desorption follows from that by detailed balance. “At once” marks a constant over kT/h, about 10¹³ s⁻¹, where this theory fails and no spread is given. A reaction's rate is how fast an unreacted site is converted for good, if that were its only reaction. A product can fall back until its by-product leaves, or until a further step uses it up, which is assumed to take a second. Only the time that a site spends unreacted is counted, unless a reaction's note says otherwise, so a rate can exceed that step's. A reaction with no barrier, whose product lies below the bound molecule, is taken straight from the gas, with no wait as that molecule, so its rate is an upper limit. A layer's group that leaves as a molecule counts as lost only once it's in the gas. An H atom that splits off an arriving molecule on a metal is assumed not to return. The rate includes the wait for a molecule, so it can't exceed the collisions, and methods that all reach that limit may still differ on the barrier. Tunnelling, other conformers and a weakly bound molecule's free gliding are left out, so the spread isn't the whole error. These are single steps on an ideal face, and not rates of growth.", "celsius": [150, 250, 350], "pressures_Pa": {"precursor": 10, "inhibitor": 100, "co-reactant": 100}}, "surfaces": {"W(110)": {"is": "bare W(110)", "work_function_eV": {"r²SCAN+rVV10": 4.99}}, "SiO₂": {"is": "amorphous SiO₂ with 4.1 OH per nm²", "note": "This is one patch of 1.5 nm² of one glass, whose sites differ from each other and from other patches'. It has strained small rings, and hollows about 5 Å deep.", "its_form_here": "These are the values of another form of the surface, 0.02 eV below the prepared one in r²SCAN+rVV10, to which it relaxed once a molecule was taken off.", "slab's_band_edges_from_the_vacuum_eV": {"r²SCAN+rVV10": {"highest_filled": -7.92, "lowest_empty": -1.73}, "HSE06-D3(BJ)": {"highest_filled": -8.86, "lowest_empty": -1.54}}}}, "precursor_on_the_clean_surfaces": {"W(110)": {"cell": "1.13 nm², 64 atoms before the gas, 3×3 k-points and 510 eV", "whole_molecule": {"held_by": "3 bonds between its Al and the face's W and 2 bonds between its Cl and the face's W", "shortest_distances_Å": {"its Al to the face's W": 2.7, "its Cl to the face's W": 2.57}, "its_most_stretched_bond": "Al–Cl, by 10%", "bader_charge_of_the_bound_molecule_e": -0.32, "binding_energy_eV": {"r²SCAN+rVV10": -2.72, "rev-vdW-DF2": -2.43, "optB88-vdW": -2.4, "spread": "0.32 eV (12%)"}, "vibrations": "calculated", "desorption": {"log10_prefactor_per_second_at_250_C": 16.5, "log10_rate_constant_per_second": {"r²SCAN+rVV10": [-14.6, -8.7, -4.7], "rev-vdW-DF2": [-11.2, -5.9, -2.3], "optB88-vdW": [-10.8, -5.6, -2.1], "spread": [3.8, 3.1, 2.6]}}}, "fastest_reaction_by_r²SCAN+rVV10_at_250_C": {"equation": "AlCl₃ → AlCl₂* + Cl*", "doubts": ["Some of these results are doubtful; see the notes after them."], "sort": "scission of its Al–Cl bond", "bader_charge_of_the_gas's_atoms_at_its_end_e": -0.61, "reaction_energy_eV": {"r²SCAN+rVV10": -3.17, "rev-vdW-DF2": -2.81, "optB88-vdW": -2.68, "spread": "0.49 eV (15%)"}, "vibrations": "calculated", "notes_on_the_results": {"doubts": ["No barrier was found on the path to its product, so its rate is an upper limit.", "Its reaction energy is that of a lower form of the product, to which no way was calculated."]}}}, "SiO₂": {"whole_molecule": {"held_by": "1 bond between its Al and the face's O and 1 hydrogen bond between its Cl and the face's H", "shortest_distances_Å": {"its Al to the face's O": 1.85, "its Cl to the face's H": 2.28}, "its_most_stretched_bond": "Al–Cl, by 4%", "bader_charge_of_the_bound_molecule_e": 0.02, "binding_energy_eV": {"r²SCAN+rVV10": -1.88, "rev-vdW-DF2": -1.67, "optB88-vdW": -1.81, "HSE06-D3(BJ)": -1.91, "ωB97M-V": -1.79, "spread": "0.24 eV (13%)"}, "vibrations": "calculated", "desorption": {"log10_prefactor_per_second_at_250_C": 17.2, "log10_rate_constant_per_second": {"r²SCAN+rVV10": [-4.3, -0.2, 2.6], "rev-vdW-DF2": [-1.8, 1.8, 4.3], "optB88-vdW": [-3.5, 0.5, 3.1], "HSE06-D3(BJ)": [-4.7, -0.5, 2.3], "ωB97M-V": [-3.3, 0.7, 3.3], "spread": [2.9, 2.3, 2.0]}}}, "fastest_reaction_by_r²SCAN+rVV10_at_250_C": {"equation": "O–H* + AlCl₃ → O–AlCl₂* + HCl", "sort": "exchange of its Cl with the face's O–H", "lengths_at_its_top_Å": {"O–H, parting": 1.37, "H–Cl, forming": 1.43, "Al–O, forming": 1.78}, "reaction_energy_with_the_by_product_in_the_gas_eV": {"r²SCAN+rVV10": -0.86, "rev-vdW-DF2": -0.7, "optB88-vdW": -0.81, "HSE06-D3(BJ)": -0.85, "ωB97M-V": -0.87, "spread": "0.17 eV (20%)"}, "the_same_with_the_product_settled_to_a_lower_form_which_the_rates_do_not_use_eV": {"r²SCAN+rVV10": -1.38, "rev-vdW-DF2": -1.22, "optB88-vdW": -1.32, "HSE06-D3(BJ)": -1.36, "ωB97M-V": -1.35, "spread": "0.16 eV (12%)"}, "desorption_barrier_of_the_by_product_eV": {"r²SCAN+rVV10": 0.35, "rev-vdW-DF2": 0.29, "optB88-vdW": 0.31, "HSE06-D3(BJ)": 0.31, "ωB97M-V": 0.27, "spread": "0.08 eV (23%)"}, "vibrations": "calculated", "log10_prefactor_per_second_at_250_C": 11.8}}}, "inhibitor_on_the_clean_surfaces": {"W(110)": {"cell": "1.13 nm², 64 atoms before the gas, 3×3 k-points and 510 eV", "whole_molecule": {"held_by": "2 bonds between its S and the face's W", "shortest_distances_Å": {"its S to the face's W": 2.42}, "bader_charge_of_the_bound_molecule_e": -0.22, "binding_energy_eV": {"r²SCAN+rVV10": -2.16, "rev-vdW-DF2": -1.87, "optB88-vdW": -1.83, "spread": "0.33 eV (15%)"}, "vibrations": "calculated", "desorption": {"log10_prefactor_per_second_at_250_C": 18.3, "log10_rate_constant_per_second": {"r²SCAN+rVV10": [-6.5, -1.8, 1.4], "rev-vdW-DF2": [-3.0, 1.1, 3.8], "optB88-vdW": [-2.5, 1.5, 4.2], "spread": [4.0, 3.3, 2.8]}}}, "fastest_reaction_by_r²SCAN+rVV10_at_250_C": {"equation": "BuSH → SBu* + H*, by S–H scission", "doubts": ["Some of these results are doubtful; see the notes after them."], "sort": "scission of its S–H bond", "bader_charge_of_the_gas's_atoms_at_its_end_e": -1.09, "vibrations": "calculated", "notes_on_the_results": {"doubts": ["No barrier was found on the path to its product, so its rate is an upper limit."]}}, "other_reactions": [{"equation": "BuSH → C₄H₉* + S* + H*, in which further bonds part too", "doubts": ["Some of these results are doubtful; see the notes after them."], "notes_on_the_results": {"doubts": ["Bonds other than its own changed too, and the energies include that.", "A path with a saddle 0.62 eV lower was passed over, for its poorer product or its other stages.", "Its reaction energy is that of a lower form of the product, to which no way was calculated."]}}]}, "SiO₂": {"whole_molecule": {"held_by": "2 hydrogen bonds between its S and the face's H", "shortest_distances_Å": {"its S to the face's H": 2.17}, "bader_charge_of_the_bound_molecule_e": 0.09, "binding_energy_eV": {"r²SCAN+rVV10": -0.94, "rev-vdW-DF2": -0.9, "optB88-vdW": -1.14, "HSE06-D3(BJ)": -1.03, "ωB97M-V": -0.94, "spread": "0.24 eV (26%)"}, "vibrations": "calculated", "desorption": {"log10_prefactor_per_second_at_250_C": 17.4, "log10_rate_constant_per_second": {"r²SCAN+rVV10": [7.6, 9.5, 10.8], "rev-vdW-DF2": [8.1, 9.9, 11.1], "optB88-vdW": [5.2, 7.5, 9.1], "HSE06-D3(BJ)": [6.5, 8.6, 10.0], "ωB97M-V": [7.6, 9.5, 10.8], "spread": [2.9, 2.4, 2.0]}}}, "fastest_reaction_by_r²SCAN+rVV10_at_250_C": {"equation": "OH* + BuSH → SBu* + H₂O", "sort": "condensation of its S–H with the face's O–H group", "lengths_at_its_top_Å": {"S–H, parting": 1.68, "Si–O, parting": 1.74, "H–O, forming": 1.16, "Si–S, forming": 2.47}, "desorption_barrier_of_the_by_product_eV": {"r²SCAN+rVV10": 0.2, "rev-vdW-DF2": 0.06, "optB88-vdW": 0.13, "HSE06-D3(BJ)": 0.06, "ωB97M-V": 0.17, "spread": "0.14 eV (70%)"}, "vibrations": "calculated", "log10_prefactor_per_second_at_250_C": 11.9}, "other_reactions": [{"equation": "BuSH → SBu* + H*, by S–H scission, opening one of the face's Si–O bonds", "notes_on_the_results": {"doubts": ["At 250 °C its product mostly falls back.", "A path with a saddle 0.12 eV lower was passed over, for its poorer product or its other stages."]}}]}}, "inhibitor_layers": {"W(110)": {"form": "a layer of C₄H₉S from BuSH, held by S–W bonds (BuSH → C₄H₉S* + ½ H₂)", "molecules_in_the_cell": 9, "molecules_per_nm2": 6.1, "height_Å": 8.1, "bonds_to_the_face": {"S–W": {"for_each_molecule": 2.9, "mean_Å": 2.48}}, "share_of_the_face_hidden_from_above": 0.99, "widest_opening_from_above_Å": 0.4, "widest_opening_with_one_missing_Å": 3.0, "energy_of_adding_the_first_eV": {"r²SCAN+rVV10": -2.84, "rev-vdW-DF2": -2.58, "optB88-vdW": -2.56, "spread": "0.28 eV (10%)"}, "loss_by_heat": {"equation": "C₄H₉S* → C₄H₉* + S*", "doubts": ["Some of these results are doubtful; see the notes after them."], "vibrations": "calculated and estimated", "notes_on_the_results": {"doubts": ["By r²SCAN+rVV10 at 250 °C its product mostly falls back, so its rate of crossing is an upper limit on its decomposing by this path.", "In C₄H₉S* → C₄H₉* + S* nothing was followed to the gas. Its products were reached by no joined path, and may still lie far above their lowest places. So the molecule may decompose nearly as fast as it crosses that top.", "Its reaction energy is that of a lower form of the product, to which no way was calculated.", "The layer is crowded, in that its weakest molecule gains 0.6 eV less than a lone one in r²SCAN+rVV10. Any one molecule's loss can relieve that, so a fast loss may only thin the layer."]}}, "loss_by_H₂O": {"equation": "C₄H₉S* + H₂O → BuSH + OH*", "doubts": ["Some of these results are doubtful; see the notes after them."], "note": "In r²SCAN+rVV10 its top is crossed far faster than this, and the rate is set by the escape of what leaves.", "vibrations": "calculated", "notes_on_the_results": {"doubts": ["This is of H₂O's binding. The face has rearranged under the bound molecule, in that 1 of its W–S bonds parted. The binding includes that, and no barrier to it was searched for.", "The layer is crowded, in that its weakest molecule gains 0.6 eV less than a lone one in r²SCAN+rVV10. Any one molecule's loss can relieve that, so a fast loss may only thin the layer."]}}}, "SiO₂": {"form": "a layer of C₄H₉S from BuSH, held by S–Si bonds, in place of some of the face's OH (BuSH + OH* → C₄H₉S* + H₂O)", "molecules_in_the_cell": 5, "molecules_per_nm2": 3.4, "height_Å": 3.5, "bonds_to_the_face": {"S–Si": {"for_each_molecule": 1.0, "mean_Å": 2.11}}, "share_of_the_face_hidden_from_above": 0.94, "widest_opening_from_above_Å": 1.6, "widest_opening_with_one_missing_Å": 2.4, "face's_protons_left_in_the_cell": {"O–H": 1}, "energy_of_adding_the_first_eV": {"r²SCAN+rVV10": 0.24, "rev-vdW-DF2": 0.19, "optB88-vdW": 0.06, "HSE06-D3(BJ)": 0.06, "ωB97M-V": 0.2, "spread": "0.18 eV (75%)"}, "notes_on_the_results": {"doubts": ["By r²SCAN+rVV10 this form wouldn't be taken up in 100 s at 100 Pa and then stay for a second, between 100 and 300 °C, so the layer may not form.", "At 200 °C, with the inhibitor at 100 Pa and what it gives off at 0.1 Pa, this layer's free energy is about 1.7 eV a cell above that of the clean face, by r²SCAN+rVV10 and a lone molecule's thermal terms. So it would fill only with more of the inhibitor, or less of that gas."]}}}, "precursor_on_a_full_layer": {"W(110)": {"note": "These take the layer as given, though r²SCAN+rVV10 doesn't show it to stay at 150 or 250 or 350 °C.", "cell": "1.48 nm², with 210 atoms in the slab and its layer, 2×2 k-points and a cutoff of 510 eV", "whole_molecule": {"held_by": "no bond or hydrogen bond, going by distances", "shortest_distances_Å": {"its Al to an inhibitor's H": 2.06}, "height_of_its_Al_above_the_undisturbed_layer's_highest_heavy_atom_Å": 2.6, "bader_charge_of_the_bound_molecule_e": 0.0, "binding_energy_eV": {"r²SCAN+rVV10": -0.43, "rev-vdW-DF2": -0.36, "optB88-vdW": -0.49, "spread": "0.13 eV (30%)"}, "vibrations": "estimated", "desorption": {"log10_prefactor_per_second_at_250_C": 16.1, "log10_rate_constant_per_second": {"r²SCAN+rVV10": [12.3, 13.0, "at once"], "rev-vdW-DF2": ["at once", "at once", "at once"], "optB88-vdW": [11.6, 12.5, 13.0]}}}, "other_reactions": [{"doubts": ["Some of these results are doubtful; see the notes after them."], "r²SCAN+rVV10": {"reaction_energy_with_the_by_product_in_the_gas_eV": 1.33}, "notes_on_the_results": {"doubts": ["Its top is a constrained structure, and no saddle.", "Its top is a structure with the whole precursor held where its way in between the inhibitors was hardest in the learned potential. That top, and so the barrier, are those of getting in between the inhibitors, and not of the change in bonds.", "The surface without what leaves was built afresh from the undisturbed layer, which gave a lower form than the search's own. No path to that form was searched.", "Other bonds changed too, or an inhibitor was pushed up, and the energies include that."]}}]}, "SiO₂": "It wasn't calculated, since this layer isn't shown to stay at any of these temperatures, by any of the methods."}, "precursor_on_a_layer_with_one_molecule_missing": {"W(110)": {"note": "These take the layer as given, though r²SCAN+rVV10 doesn't show it to stay at 150 or 250 or 350 °C.", "cell": "1.48 nm², with 196 atoms in the slab and its layer, 2×2 k-points and a cutoff of 510 eV", "whole_molecule": {"held_by": "no bond or hydrogen bond, going by distances", "shortest_distances_Å": {"its Al to an inhibitor's H": 2.11}, "height_of_its_Al_above_the_undisturbed_layer's_highest_heavy_atom_Å": 1.2, "bader_charge_of_the_bound_molecule_e": 0.01, "binding_energy_eV": {"r²SCAN+rVV10": -0.53, "rev-vdW-DF2": -0.41, "optB88-vdW": -0.57, "spread": "0.16 eV (30%)"}, "vibrations": "estimated", "desorption": {"log10_prefactor_per_second_at_250_C": 16.1, "log10_rate_constant_per_second": {"r²SCAN+rVV10": [11.1, 12.1, 12.7], "rev-vdW-DF2": [12.5, "at once", "at once"], "optB88-vdW": [10.6, 11.7, 12.3], "spread": [1.9, null, null]}}}, "fastest_reaction_by_r²SCAN+rVV10_at_250_C": {"doubts": ["Some of these results are doubtful; see the notes after them."], "sort": "an attack at the S that anchors the inhibitor, with a ligand going to the face's W", "reaction_energy_eV": {"r²SCAN+rVV10": -1.57, "rev-vdW-DF2": -1.36, "optB88-vdW": -1.35, "spread": "0.22 eV (14%)"}, "vibrations": "estimated", "log10_prefactor_per_second_at_250_C": 12.1, "notes_on_the_results": {"doubts": ["A constrained structure stands in for its transition state, so its rate is rough.", "Its top is a structure with the whole precursor held where its way in between the inhibitors was hardest in the learned potential. That top, and so the barrier, are those of getting in between the inhibitors, and not of the change in bonds.", "Its product is a lower form that another search met, perhaps at another place, and no path to that form was searched.", "The search met a form of the layer that lies 0.20 eV below the one that it was given, and its energies count from that.", "Other bonds changed too, or an inhibitor was pushed up, and the energies include that."]}}, "notes_on_the_results": {"doubts": ["The whole precursor binds more strongly once it has entered between the inhibitors, which is listed as a reaction.", "The search met a form of the layer that lies 0.20 eV below the one that it was given, and its energies count from that."]}}, "SiO₂": "It wasn't calculated, since this layer isn't shown to stay at any of these temperatures, by any of the methods."}, "comparison": {"about": "These are calculated steps on ideal slabs, and no forecast of whether or where a film grows, even where the methods agree. A rule that we built on such steps called 22 of 50 published cases of selective deposition rightly (44%), where always saying “no selectivity” gets 25. What follows comes from the same states as the rates above. The precursor's uptake is how often an empty site gains it for at least a second. Where the bound molecule stays that long, every collision is assumed to count, less any that a calculated saddle before that state turns back. Otherwise it's the collisions times the chance of its likeliest reaction that leaves its central atom there. It has a range where a product can fall back or carry that atom off, or where the whole molecule, if it ignored its neighbours, would fill most sites but leaves within a second, as the further step that uses that state up takes a second or no time. Where r²SCAN+rVV10 has a by-product leave within that second, its calculated exit is the further step, and gives no range. By our own criterion the inhibitor stays where a lone molecule takes the layer's form within 100 s at 100 Pa, and then can't return to the gas within a second. A form that loses an H to a metal, or an acidic one to a bare metallic nitride's N or a metal's adsorbed O (whose hop to the metal is assumed), stays instead unless it's over 0.2 eV uphill in free energy, with that H adsorbed or gone as H₂ at 0.1 Pa, and always where we lack the H's energy. The layer is then taken to be complete, unless heat removes one of its molecules, or takes one over the top of a scission on a metal (other than a β hydrogen's), within a second, which may only thin it, and the precursor then has no rate. Nor has it where a form that wouldn't last crosses such a top, or loses one of two fragments other than H, sooner than it returns to the gas. Otherwise, where no form stays the surface is taken to be clean, though a few molecules may still break there, and where only another form does, whose layer wasn't calculated, the precursor has no rate. A layer is full by our own cut-off on what a further molecule gains, and a missing molecule's site is as it was before the inhibitor came. Further bonds, cross-links and reactions of a molecule's leftover ligands are left out, and only a few sorts of loss were searched. A form that has given off a by-product is assumed not to return, though on a hydroxylated oxide it might, by taking a neighbouring OH's proton.", "the_inhibitor's_fate": {"W(110)": {"r²SCAN+rVV10": ["thins or decomposes", "thins or decomposes", "thins or decomposes"], "rev-vdW-DF2": ["thins or decomposes", "thins or decomposes", "thins or decomposes"], "optB88-vdW": ["thins or decomposes", "thins or decomposes", "thins or decomposes"]}, "SiO₂": {"r²SCAN+rVV10": ["reacts too slowly to stay", "reacts too slowly to stay", "reacts too slowly to stay"], "rev-vdW-DF2": ["reacts too slowly to stay", "reacts too slowly to stay", "reacts too slowly to stay"], "optB88-vdW": ["reacts too slowly to stay", "reacts too slowly to stay", "reacts too slowly to stay"], "HSE06-D3(BJ)": ["reacts too slowly to stay", "reacts too slowly to stay", "reacts too slowly to stay"], "ωB97M-V": ["reacts too slowly to stay", "reacts too slowly to stay", "reacts too slowly to stay"]}}, "log10_of_the_precursor's_uptake_on_W(110)_over_that_on_SiO₂": {"without the inhibitor": {"r²SCAN+rVV10": [0.0, 0.0, 0.0], "rev-vdW-DF2": [0.0, 0.0, 0.0], "optB88-vdW": [0.0, 0.0, 0.0], "spread": [0.0, 0.0, 0.0]}}, "at_250_C": {"without the inhibitor": "By r²SCAN+rVV10, on W(110) the precursor binds by 2.7 eV and stays, and is assumed to be taken up at every collision, which is an upper limit, as any barrier on its way in is left out. On SiO₂ the precursor binds by 1.9 eV and stays, and is assumed to be taken up at every collision, which is an upper limit, as any barrier on its way in is left out. Its calculated uptake is within tenfold on the two by all 3 methods. It's over 1 s⁻¹ on both by all 3 methods."}}, "run_times": {"about": "Measured hours of all the calculations that this pair draws on, most of which other records share. A card is a GPU.", "programs": ["dft", "dft", "PET-MAD-S 1.6.0", "simple-dftd3 1.7"], "r²SCAN+rVV10": {"core_hours": 1478.67}, "rev-vdW-DF2": {"core_hours": 268.92}, "optB88-vdW": {"core_hours": 267.39}, "HSE06-D3(BJ)": {"core_hours": 12.49, "card_hours": 0.09}, "ωB97M-V": {"core_hours": 34.19, "card_hours": 0.16}, "searches, and other runs": {"core_hours": 583.39, "card_hours": 0.2}}}